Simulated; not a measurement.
{"material": "amorphous Ti₀.₉Mg₀.₁O₁.₉ on InP", "family": "amorphous insulators on silicon, germanium and other cubic channels", "design": {"channel": "InP", "host": "Ti", "guest": "Mg", "share": 0.1, "nitrogen": 0}, "what": "one periodic stack of amorphous Ti₀.₉Mg₀.₁O₁.₉ and InP(001), with two interfaces", "formula": "In48Mg5Ti45O107P40", "method": "A stack is periodic, with two abrupt interfaces on InP(001), and has no native oxide, interlayer, hydrogen or fixed charge. Both of the channel's faces end in In. The insulator has just enough extra anions to take the electrons of the faces' cut bonds. The insulator was melted and quenched between the faces by the learned potential PET-MAD, with every mass set to 25 u, under restraints that keep the channel whole, its back bonds free of anions, the anions apart and the film unpolarised. Then r²SCAN relaxed it for up to about eight steps at one k-point, with the channel's inner planes held, and lined up the two sides by the potentials at their atoms. The insulator's edges are medians over 6 cells of the glass alone, which PET-MAD quenched and r²SCAN relaxed. They are from PBE0 with 1/ε∞ of exact exchange, in one snapshot of PET-MAD's zero-point and 300 K vibrations. The channel's edges are HSE06's at r²SCAN's lattice, with the valence edge raised as spin–orbit coupling raises r²SCAN's. The code is our DFT code, but for the channel's lattice and spin–orbit shift and the glass's ε∞, which are VASP's.", "check_against_measurements": {"summary": "This method failed its check, against internal photoemission from one group on 12 channels and photoemission from seven groups on silicon. Between channels, a change in the insulator's conduction edge over the channel's valence edge was 0.68 eV off (root mean square), where 0.5 was allowed and predicting no change gives 0.70. A change of insulator was 0.69 eV off for electrons, against 0.64, and 0.87 for holes, against 0.92. Without silica, both were about twice as far off as predicting no change. Against internal photoemission, the conduction edges of insulators other than silica lay 0.5 eV too low on silicon, on average, and 0.5 eV too high on germanium. Barriers for holes were 0.7 eV too high on average, and Al₂O₃'s and HfO₂'s on silicon 0.9 to 2.3 eV too high. Nine of the alloy channels weren't compared, SiGe among them. The channel's gap, which the barrier for electrons subtracts, is unchecked, as are the density, the permittivity and the bonds.", "properties": {}}, "caveats": ["The potential feels no long-range field, and it sets where the ions near the interface end up, and so the interface's dipole. Melting eight pairs again in r²SCAN moved their mean barriers by up to 0.7 eV, and the standard errors leave that out.", "A stack has a gap if r²SCAN gives it over 0.3 eV at its one k-point. The others are averaged in, and the mean is unsound if they are the majority.", "By our own rule, a cell is partly crystallised if its cations' strongest Bragg peak is over half a perfect crystal's. Glassy ones have 0.15 to 0.4 of it, and some lie between.", "The hybrid's gaps of these glasses can miss those of real films by about 2 eV either way. Silica's is 9.9 eV against a measured 8.9 (Afanas'ev and Stesmans, 2000)."], "this_stack": {"electron_barrier_ev": 1.069, "hole_barrier_ev": 2.251, "r2scan_gap_at_one_k_point_ev": 1.688}, "mean_of_all_stacks": {"electron_barrier_ev": 1.153, "hole_barrier_ev": 2.168, "percent_with_a_gap": 100.0}, "partly_crystallised": false, "strongest_bragg_peak_of_the_cations": 0.239, "mean_atom_of_the_channel_faces": {"bonds_to_insulator_anions": 2.5, "bonds_to_insulator_cations": 0.312, "bonds_along_the_face": 0.0, "share_with_under_four_bonds": 0.0}, "largest_force_left_ev_angstrom": 0.055, "quench_ps": 14.4, "structure_from_learned_potential": {"lattice_angstrom": [[11.81, 0.0, 0.0], [0.0, 11.81, 0.0], [0.0, 0.0, 31.476]], "sites_fractional": [["In", 0.0141, 0.0169, 0.4616], ["In", 0.2381, 0.265, 0.4718], ["In", 0.0234, 0.5196, 0.4892], ["In", 0.2589, 0.7746, 0.4836], ["In", 0.5029, 0.0086, 0.4635], ["In", 0.719, 0.2405, 0.4734], ["In", 0.4911, 0.5033, 0.4618], ["In", 0.7175, 0.7289, 0.4588], ["P", 0.1161, 0.3922, 0.4284], ["P", 0.3705, 0.1363, 0.421], ["P", 0.1338, 0.8695, 0.4248], ["P", 0.3596, 0.6343, 0.4232], ["P", 0.6257, 0.3755, 0.4214], ["P", 0.873, 0.1369, 0.4214], ["P", 0.6212, 0.8776, 0.4127], ["P", 0.8833, 0.6187, 0.4307], ["In", 0.0014, 0.2558, 0.3764], ["In", 0.2521, 0.0001, 0.3759], ["In", 0.0005, 0.7485, 0.3781], ["In", 0.2486, 0.5019, 0.3763], ["In", 0.5005, 0.2511, 0.3741], ["In", 0.7577, 0.0054, 0.3742], ["In", 0.4918, 0.7443, 0.3739], ["In", 0.7572, 0.5005, 0.3768], ["P", 0.125, 0.125, 0.3283], ["P", 0.375, 0.375, 0.3283], ["P", 0.125, 0.625, 0.3283], ["P", 0.375, 0.875, 0.3283], ["P", 0.625, 0.125, 0.3283], ["P", 0.875, 0.375, 0.3283], ["P", 0.625, 0.625, 0.3283], ["P", 0.875, 0.875, 0.3283], ["In", 0.0, 0.0, 0.2814], ["In", 0.25, 0.25, 0.2814], ["In", 0.0, 0.5, 0.2814], ["In", 0.25, 0.75, 0.2814], ["In", 0.5, 0.0, 0.2814], ["In", 0.75, 0.25, 0.2814], ["In", 0.5, 0.5, 0.2814], ["In", 0.75, 0.75, 0.2814], ["P", 0.125, 0.375, 0.2345], ["P", 0.375, 0.125, 0.2345], ["P", 0.125, 0.875, 0.2345], ["P", 0.375, 0.625, 0.2345], ["P", 0.625, 0.375, 0.2345], ["P", 0.875, 0.125, 0.2345], ["P", 0.625, 0.875, 0.2345], ["P", 0.875, 0.625, 0.2345], ["In", 0.0, 0.25, 0.1876], ["In", 0.25, 0.0, 0.1876], ["In", 0.0, 0.75, 0.1876], ["In", 0.25, 0.5, 0.1876], ["In", 0.5, 0.25, 0.1876], ["In", 0.75, 0.0, 0.1876], ["In", 0.5, 0.75, 0.1876], ["In", 0.75, 0.5, 0.1876], ["P", 0.125, 0.125, 0.1407], ["P", 0.375, 0.375, 0.1407], ["P", 0.125, 0.625, 0.1407], ["P", 0.375, 0.875, 0.1407], ["P", 0.625, 0.125, 0.1407], ["P", 0.875, 0.375, 0.1407], ["P", 0.625, 0.625, 0.1407], ["P", 0.875, 0.875, 0.1407], ["In", 0.9979, 0.9991, 0.0942], ["In", 0.252, 0.2484, 0.0909], ["In", 0.0026, 0.4971, 0.0927], ["In", 0.2479, 0.7518, 0.094], ["In", 0.4951, 0.0029, 0.0935], ["In", 0.7512, 0.2516, 0.0925], ["In", 0.5041, 0.4974, 0.0949], ["In", 0.7518, 0.75, 0.0912], ["P", 0.1275, 0.3777, 0.0418], ["P", 0.3731, 0.1198, 0.0423], ["P", 0.128, 0.8824, 0.047], ["P", 0.3697, 0.6144, 0.052], ["P", 0.6325, 0.385, 0.0436], ["P", 0.8646, 0.1139, 0.0463], ["P", 0.613, 0.8732, 0.0481], ["P", 0.8836, 0.6214, 0.0449], ["In", 0.0125, 0.2243, 0.0058], ["In", 0.2453, 0.9938, 0.9912], ["In", 0.0084, 0.7579, 0.9995], ["In", 0.2802, 0.4841, 0.9946], ["In", 0.5124, 0.2474, 0.0014], ["In", 0.721, 0.0033, 0.9979], ["In", 0.4775, 0.7457, 0.0029], ["In", 0.7366, 0.5263, 0.9938], ["O", 0.7962, 0.9331, 0.6463], ["O", 0.1907, 0.8891, 0.6634], ["Ti", 0.9237, 0.2932, 0.5508], ["O", 0.6295, 0.6832, 0.9752], ["O", 0.3404, 0.6224, 0.9573], ["Ti", 0.4084, 0.2035, 0.8187], ["Ti", 0.6924, 0.8684, 0.7844], ["Mg", 0.0798, 0.8629, 0.895], ["O", 0.1363, 0.1055, 0.8602], ["O", 0.6197, 0.1302, 0.9709], ["O", 0.0054, 0.3041, 0.7832], ["Ti", 0.0504, 0.1066, 0.9145], ["Ti", 0.3788, 0.4276, 0.7334], ["Mg", 0.1467, 0.9143, 0.5945], ["Ti", 0.5051, 0.7553, 0.5227], ["O", 0.4216, 0.1344, 0.7655], ["O", 0.9945, 0.307, 0.7003], ["Ti", 0.5098, 0.8142, 0.6961], ["O", 0.177, 0.6422, 0.6816], ["O", 0.0224, 0.2918, 0.6105], ["Ti", 0.1429, 0.6236, 0.739], ["O", 0.4214, 0.0932, 0.5208], ["Ti", 0.7726, 0.4546, 0.8141], ["O", 0.9313, 0.1925, 0.9473], ["O", 0.3979, 0.1354, 0.6802], ["O", 0.0157, 0.5073, 0.9102], ["Ti", 0.2957, 0.1491, 0.723], ["Mg", 0.1174, 0.3732, 0.7371], ["O", 0.2521, 0.326, 0.6193], ["O", 0.2556, 0.9939, 0.7534], ["Mg", 0.8698, 0.5476, 0.7052], ["O", 0.3458, 0.8041, 0.886], ["O", 0.6618, 0.0733, 0.7048], ["O", 0.4175, 0.3578, 0.4916], ["O", 0.941, 0.4835, 0.5476], ["O", 0.1578, 0.1035, 0.6971], ["Ti", 0.8077, 0.0336, 0.6976], ["Ti", 0.6449, 0.414, 0.6848], ["Ti", 0.1759, 0.028, 0.807], ["O", 0.0276, 0.5308, 0.7355], ["O", 0.9734, 0.9472, 0.6976], ["Ti", 0.1613, 0.2491, 0.582], ["O", 0.7743, 0.3228, 0.7841], ["Ti", 0.8652, 0.5055, 0.904], ["O", 0.3975, 0.7299, 0.6729], ["O", 0.1562, 0.629, 0.5121], ["Ti", 0.8914, 0.7951, 0.63], ["O", 0.3901, 0.3574, 0.9757], ["Ti", 0.0892, 0.2584, 0.8295], ["O", 0.4051, 0.3556, 0.7954], ["Ti", 0.9234, 0.818, 0.7273], ["O", 0.9209, 0.4783, 0.6466], ["Ti", 0.752, 0.9657, 0.5154], ["O", 0.3571, 0.5322, 0.5899], ["Ti", 0.451, 0.2535, 0.5324], ["O", 0.8113, 0.3867, 0.9426], ["O", 0.8549, 0.3122, 0.5022], ["O", 0.3431, 0.0364, 0.8306], ["O", 0.4528, 0.0441, 0.9133], ["O", 0.2266, 0.9104, 0.534], ["O", 0.9805, 0.2264, 0.8746], ["O", 0.7926, 0.5436, 0.7657], ["Ti", 0.2598, 0.0592, 0.5312], ["O", 0.1627, 0.0985, 0.4877], ["O", 0.4643, 0.3118, 0.5865], ["O", 0.9807, 0.6917, 0.6037], ["O", 0.2121, 0.6385, 0.882], ["O", 0.6965, 0.7185, 0.8045], ["O", 0.8653, 0.1292, 0.7396], ["O", 0.5682, 0.95, 0.7954], ["Ti", 0.3772, 0.3415, 0.9145], ["Ti", 0.2541, 0.7477, 0.655], ["O", 0.0865, 0.7876, 0.7361], ["Ti", 0.6451, 0.2969, 0.5935], ["O", 0.4469, 0.9304, 0.7217], ["O", 0.4328, 0.4367, 0.8766], ["O", 0.2737, 0.3024, 0.7242], ["Ti", 0.6405, 0.6067, 0.7595], ["O", 0.2238, 0.7474, 0.5972], ["Ti", 0.5794, 0.1414, 0.9098], ["O", 0.8535, 0.8253, 0.982], ["O", 0.6662, 0.0709, 0.4856], ["O", 0.7343, 0.9908, 0.5741], ["O", 0.8412, 0.5827, 0.8508], ["O", 0.9784, 0.9217, 0.6036], ["O", 0.8107, 0.6107, 0.9413], ["Ti", 0.8744, 0.0417, 0.6041], ["O", 0.5249, 0.2742, 0.9251], ["O", 0.9098, 0.1337, 0.5602], ["O", 0.8876, 0.719, 0.6853], ["O", 0.2543, 0.5093, 0.7462], ["O", 0.8246, 0.3796, 0.865], ["O", 0.3677, 0.6813, 0.5288], ["O", 0.8707, 0.1382, 0.6512], ["Ti", 0.2435, 0.6188, 0.5644], ["O", 0.1727, 0.8806, 0.8383], ["O", 0.1806, 0.0882, 0.5829], ["O", 0.2063, 0.9866, 0.9214], ["O", 0.784, 0.9089, 0.8271], ["Ti", 0.9916, 0.5393, 0.5987], ["O", 0.7627, 0.752, 0.604], ["O", 0.14, 0.5235, 0.5905], ["O", 0.6275, 0.5028, 0.8199], ["O", 0.787, 0.9039, 0.736], ["O", 0.3692, 0.8229, 0.7959], ["Ti", 0.2765, 0.7433, 0.9342], ["O", 0.7909, 0.7832, 0.8915], ["Ti", 0.6603, 0.8675, 0.6054], ["O", 0.0772, 0.2979, 0.5344], ["O", 0.6948, 0.9248, 0.9386], ["O", 0.4101, 0.4518, 0.6773], ["Ti", 0.55, 0.1633, 0.6841], ["O", 0.3455, 0.8442, 0.9753], ["O", 0.9145, 0.7583, 0.7814], ["Ti", 0.3787, 0.4101, 0.6215], ["Ti", 0.879, 0.2752, 0.7456], ["Ti", 0.4216, 0.9581, 0.7784], ["Ti", 0.4696, 0.4849, 0.822], ["O", 0.055, 0.9658, 0.779], ["Ti", 0.9144, 0.3135, 0.6512], ["Ti", 0.3012, 0.7345, 0.8364], ["O", 0.2814, 0.2403, 0.5383], ["O", 0.1683, 0.683, 0.7977], ["Ti", 0.3175, 0.054, 0.8885], ["O", 0.4349, 0.8576, 0.4878], ["O", 0.6029, 0.7503, 0.7368], ["Ti", 0.8372, 0.7394, 0.8392], ["O", 0.613, 0.1861, 0.6314], ["O", 0.6763, 0.5565, 0.7023], ["O", 0.1242, 0.1241, 0.9706], ["O", 0.6189, 0.4218, 0.6285], ["O", 0.5841, 0.6377, 0.4918], ["O", 0.1957, 0.1852, 0.7924], ["O", 0.5819, 0.8826, 0.6532], ["Ti", 0.744, 0.7737, 0.9474], ["O", 0.7868, 0.349, 0.6953], ["O", 0.9898, 0.7745, 0.853], ["O", 0.501, 0.5238, 0.7567], ["O", 0.3954, 0.614, 0.8262], ["O", 0.6762, 0.8347, 0.5106], ["O", 0.8916, 0.9394, 0.499], ["O", 0.2342, 0.4214, 0.9282], ["O", 0.8009, 0.3128, 0.5953], ["O", 0.1199, 0.7688, 0.9465], ["O", 0.6142, 0.2632, 0.534], ["Ti", 0.8411, 0.259, 0.9057], ["Mg", 0.7972, 0.9661, 0.8879], ["Ti", 0.1562, 0.4978, 0.8874], ["O", 0.554, 0.3029, 0.7095], ["Ti", 0.1279, 0.9625, 0.7124], ["O", 0.9652, 0.9855, 0.9065], ["O", 0.531, 0.1809, 0.8474], ["O", 0.1523, 0.3918, 0.8439], ["Ti", 0.0678, 0.8044, 0.8019], ["O", 0.3251, 0.2168, 0.882], ["O", 0.7398, 0.1412, 0.8946], ["O", 0.5402, 0.8132, 0.5745]]}, "structure_after_r2scan": {"lattice_angstrom": [[11.81, 0.0, 0.0], [0.0, 11.81, 0.0], [0.0, 0.0, 31.476]], "sites_fractional": [["In", 0.0119, 0.016, 0.4621], ["In", 0.2414, 0.2613, 0.4708], ["In", 0.0196, 0.5157, 0.4887], ["In", 0.2559, 0.7704, 0.4827], ["In", 0.5021, 0.0055, 0.4632], ["In", 0.7185, 0.2377, 0.4725], ["In", 0.4889, 0.5015, 0.4626], ["In", 0.7145, 0.7285, 0.4601], ["P", 0.1158, 0.3899, 0.4289], ["P", 0.3706, 0.1348, 0.4208], ["P", 0.1314, 0.8694, 0.4249], ["P", 0.3583, 0.633, 0.4236], ["P", 0.6246, 0.3757, 0.4218], ["P", 0.8718, 0.136, 0.4214], ["P", 0.621, 0.8758, 0.4133], ["P", 0.8814, 0.6188, 0.4316], ["In", 0.0015, 0.2553, 0.3767], ["In", 0.2509, 0.9991, 0.3759], ["In", 0.9991, 0.7478, 0.3782], ["In", 0.2472, 0.5003, 0.3765], ["In", 0.5002, 0.2509, 0.3741], ["In", 0.7569, 0.0038, 0.3743], ["In", 0.4911, 0.7434, 0.3741], ["In", 0.7569, 0.5007, 0.3771], ["P", 0.125, 0.125, 0.3283], ["P", 0.375, 0.375, 0.3283], ["P", 0.125, 0.625, 0.3283], ["P", 0.375, 0.875, 0.3283], ["P", 0.625, 0.125, 0.3283], ["P", 0.875, 0.375, 0.3283], ["P", 0.625, 0.625, 0.3283], ["P", 0.875, 0.875, 0.3283], ["In", 0.0, 0.0, 0.2814], ["In", 0.25, 0.25, 0.2814], ["In", 0.0, 0.5, 0.2814], ["In", 0.25, 0.75, 0.2814], ["In", 0.5, 0.0, 0.2814], ["In", 0.75, 0.25, 0.2814], ["In", 0.5, 0.5, 0.2814], ["In", 0.75, 0.75, 0.2814], ["P", 0.125, 0.375, 0.2345], ["P", 0.375, 0.125, 0.2345], ["P", 0.125, 0.875, 0.2345], ["P", 0.375, 0.625, 0.2345], ["P", 0.625, 0.375, 0.2345], ["P", 0.875, 0.125, 0.2345], ["P", 0.625, 0.875, 0.2345], ["P", 0.875, 0.625, 0.2345], ["In", 0.0, 0.25, 0.1876], ["In", 0.25, 0.0, 0.1876], ["In", 0.0, 0.75, 0.1876], ["In", 0.25, 0.5, 0.1876], ["In", 0.5, 0.25, 0.1876], ["In", 0.75, 0.0, 0.1876], ["In", 0.5, 0.75, 0.1876], ["In", 0.75, 0.5, 0.1876], ["P", 0.125, 0.125, 0.1407], ["P", 0.375, 0.375, 0.1407], ["P", 0.125, 0.625, 0.1407], ["P", 0.375, 0.875, 0.1407], ["P", 0.625, 0.125, 0.1407], ["P", 0.875, 0.375, 0.1407], ["P", 0.625, 0.625, 0.1407], ["P", 0.875, 0.875, 0.1407], ["In", 0.9981, 0.9995, 0.0942], ["In", 0.2512, 0.2482, 0.0901], ["In", 0.0038, 0.4945, 0.0931], ["In", 0.2485, 0.7512, 0.0944], ["In", 0.4942, 0.0048, 0.0938], ["In", 0.7512, 0.2517, 0.0928], ["In", 0.5031, 0.4973, 0.095], ["In", 0.7524, 0.7511, 0.0925], ["P", 0.1238, 0.3752, 0.0403], ["P", 0.3744, 0.1203, 0.0413], ["P", 0.1302, 0.8833, 0.0472], ["P", 0.3689, 0.6146, 0.0515], ["P", 0.6327, 0.3855, 0.0437], ["P", 0.8639, 0.1134, 0.0463], ["P", 0.6173, 0.8781, 0.0492], ["P", 0.8861, 0.6242, 0.0467], ["In", 0.0066, 0.2221, 0.003], ["In", 0.2467, 0.9927, 0.9911], ["In", 0.0133, 0.7554, 0.0006], ["In", 0.277, 0.4826, 0.995], ["In", 0.5154, 0.2475, 0.0002], ["In", 0.7228, 0.006, 0.9971], ["In", 0.4801, 0.7527, 0.0068], ["In", 0.7294, 0.5409, 0.9998], ["O", 0.7987, 0.9272, 0.6473], ["O", 0.192, 0.8844, 0.666], ["Ti", 0.9218, 0.286, 0.5506], ["O", 0.6292, 0.687, 0.9783], ["O", 0.3381, 0.6174, 0.9565], ["Ti", 0.3985, 0.1961, 0.8143], ["Ti", 0.6951, 0.8624, 0.7856], ["Mg", 0.0798, 0.8508, 0.8951], ["O", 0.1224, 0.0924, 0.8566], ["O", 0.6246, 0.1321, 0.97], ["O", 0.0244, 0.2852, 0.7817], ["Ti", 0.0508, 0.0973, 0.9149], ["Ti", 0.3811, 0.4212, 0.7321], ["Mg", 0.144, 0.9075, 0.5924], ["Ti", 0.5001, 0.7531, 0.5232], ["O", 0.4283, 0.1249, 0.7644], ["O", 0.998, 0.3025, 0.6998], ["Ti", 0.5108, 0.8079, 0.6956], ["O", 0.1773, 0.6376, 0.6814], ["O", 0.0206, 0.2854, 0.6103], ["Ti", 0.1423, 0.6156, 0.7385], ["O", 0.4196, 0.091, 0.5208], ["Ti", 0.7747, 0.4542, 0.8152], ["O", 0.9237, 0.1642, 0.9467], ["O", 0.4009, 0.1241, 0.6781], ["O", 0.0156, 0.5095, 0.9105], ["Ti", 0.3006, 0.139, 0.7212], ["Mg", 0.124, 0.3671, 0.7352], ["O", 0.2472, 0.3199, 0.6195], ["O", 0.2583, 0.9927, 0.7544], ["Mg", 0.8692, 0.5447, 0.7053], ["O", 0.3539, 0.7959, 0.8859], ["O", 0.6626, 0.07, 0.7048], ["O", 0.4159, 0.3541, 0.4918], ["O", 0.94, 0.4778, 0.5474], ["O", 0.1585, 0.0984, 0.6983], ["Ti", 0.8082, 0.0281, 0.6979], ["Ti", 0.6495, 0.4051, 0.6845], ["Ti", 0.1814, 0.015, 0.8104], ["O", 0.0263, 0.5236, 0.735], ["O", 0.9737, 0.9436, 0.6999], ["Ti", 0.1592, 0.2424, 0.5811], ["O", 0.7936, 0.3226, 0.7849], ["Ti", 0.8643, 0.4924, 0.9065], ["O", 0.399, 0.7251, 0.6713], ["O", 0.1523, 0.6246, 0.5125], ["Ti", 0.8873, 0.7889, 0.6293], ["O", 0.3859, 0.3537, 0.9765], ["Ti", 0.1009, 0.2526, 0.8306], ["O", 0.4083, 0.3483, 0.7922], ["Ti", 0.9219, 0.8124, 0.727], ["O", 0.9177, 0.4716, 0.6469], ["Ti", 0.7508, 0.9653, 0.5162], ["O", 0.3532, 0.5266, 0.5881], ["Ti", 0.4499, 0.25, 0.5327], ["O", 0.8378, 0.3675, 0.9435], ["O", 0.8536, 0.3088, 0.5022], ["O", 0.3455, 0.0239, 0.8321], ["O", 0.4643, 0.0321, 0.9168], ["O", 0.2235, 0.9061, 0.5331], ["O", 0.99, 0.2292, 0.8776], ["O", 0.7922, 0.5422, 0.766], ["Ti", 0.2586, 0.0547, 0.5307], ["O", 0.1636, 0.0953, 0.4873], ["O", 0.4637, 0.3077, 0.5873], ["O", 0.9745, 0.6857, 0.6018], ["O", 0.2095, 0.6395, 0.881], ["O", 0.6962, 0.7128, 0.805], ["O", 0.8664, 0.1219, 0.7403], ["O", 0.5691, 0.9409, 0.7971], ["Ti", 0.3723, 0.3331, 0.9165], ["Ti", 0.2538, 0.7449, 0.6553], ["O", 0.0842, 0.779, 0.7359], ["Ti", 0.645, 0.2931, 0.5933], ["O", 0.4466, 0.9214, 0.722], ["O", 0.4272, 0.4208, 0.8742], ["O", 0.2778, 0.2909, 0.7237], ["Ti", 0.6392, 0.6003, 0.7592], ["O", 0.2199, 0.7449, 0.5977], ["Ti", 0.5799, 0.141, 0.9085], ["O", 0.8584, 0.8147, 0.9801], ["O", 0.6649, 0.069, 0.486], ["O", 0.7317, 0.9882, 0.5754], ["O", 0.8438, 0.5735, 0.851], ["O", 0.9769, 0.9148, 0.6034], ["O", 0.7963, 0.5942, 0.9413], ["Ti", 0.8735, 0.0359, 0.6045], ["O", 0.5238, 0.2737, 0.9264], ["O", 0.9076, 0.1258, 0.5594], ["O", 0.8869, 0.7139, 0.6844], ["O", 0.2517, 0.4979, 0.7445], ["O", 0.8125, 0.3729, 0.8667], ["O", 0.3629, 0.6799, 0.5291], ["O", 0.871, 0.1315, 0.6515], ["Ti", 0.2388, 0.6155, 0.5642], ["O", 0.1756, 0.8691, 0.8389], ["O", 0.1777, 0.082, 0.5821], ["O", 0.212, 0.9817, 0.9208], ["O", 0.7874, 0.9029, 0.8276], ["Ti", 0.9876, 0.5336, 0.5984], ["O", 0.7568, 0.7476, 0.6038], ["O", 0.1364, 0.5205, 0.5914], ["O", 0.626, 0.495, 0.8181], ["O", 0.7852, 0.8971, 0.7359], ["O", 0.3677, 0.8135, 0.7951], ["Ti", 0.2805, 0.7409, 0.9352], ["O", 0.792, 0.7744, 0.8916], ["Ti", 0.6555, 0.8635, 0.6044], ["O", 0.0745, 0.2913, 0.5341], ["O", 0.6996, 0.9206, 0.939], ["O", 0.4058, 0.4448, 0.6755], ["Ti", 0.5515, 0.1584, 0.6831], ["O", 0.3471, 0.8414, 0.9759], ["O", 0.9134, 0.7532, 0.7814], ["Ti", 0.3724, 0.4047, 0.6204], ["Ti", 0.889, 0.2669, 0.7456], ["Ti", 0.4231, 0.9471, 0.7792], ["Ti", 0.4679, 0.4744, 0.822], ["O", 0.0617, 0.956, 0.7792], ["Ti", 0.9141, 0.3084, 0.6511], ["Ti", 0.3029, 0.7262, 0.8379], ["O", 0.2793, 0.238, 0.5385], ["O", 0.1681, 0.6743, 0.7967], ["Ti", 0.3314, 0.0448, 0.8913], ["O", 0.4325, 0.855, 0.4879], ["O", 0.6036, 0.7413, 0.7358], ["Ti", 0.8387, 0.7304, 0.8396], ["O", 0.6147, 0.18, 0.6307], ["O", 0.6796, 0.5465, 0.7022], ["O", 0.1229, 0.1197, 0.97], ["O", 0.625, 0.4176, 0.6283], ["O", 0.5806, 0.6369, 0.4925], ["O", 0.226, 0.1856, 0.8008], ["O", 0.5831, 0.8809, 0.6536], ["Ti", 0.7445, 0.7702, 0.9475], ["O", 0.7879, 0.3353, 0.6954], ["O", 0.9911, 0.765, 0.8525], ["O", 0.4987, 0.5193, 0.7546], ["O", 0.3944, 0.6042, 0.826], ["O", 0.6745, 0.8343, 0.5123], ["O", 0.8891, 0.936, 0.4989], ["O", 0.233, 0.4213, 0.9282], ["O", 0.8009, 0.3059, 0.5952], ["O", 0.1238, 0.7642, 0.9474], ["O", 0.6126, 0.262, 0.534], ["Ti", 0.8462, 0.2483, 0.9047], ["Mg", 0.7996, 0.9605, 0.8881], ["Ti", 0.155, 0.4974, 0.8877], ["O", 0.5519, 0.2981, 0.7086], ["Ti", 0.1286, 0.9575, 0.7148], ["O", 0.9686, 0.974, 0.9054], ["O", 0.5129, 0.1747, 0.8503], ["O", 0.1542, 0.3911, 0.8443], ["Ti", 0.0681, 0.7951, 0.8011], ["O", 0.3103, 0.2022, 0.8927], ["O", 0.7371, 0.1342, 0.8922], ["O", 0.533, 0.8114, 0.5753]]}, "definitions": "The barrier for holes is the channel's valence edge less the insulator's, and that for electrons is the insulator's conduction edge less the channel's. By our own rule, the glass's valence edge passes over one filled level for every 20 anions, which in oxides usually puts it 0.2 to 0.7 eV under the highest, and with nitrogen can put it further. Its conduction edge passes over up to as many empty levels that are spread over fewer than ten atoms.", "run_times": ["r²SCAN and HSE06 on the channel's crystal in our DFT code (8 atoms): 28 s on 16 vCPUs (AMD EPYC).", "melt, quench and vibrations of the glass with PET-MAD, 6 runs (107 atoms): 1,479 to 1,655 s each on 4 vCPUs (Intel Xeon).", "r²SCAN relaxation of the glass in our DFT code, 6 runs (107 atoms): 259 to 1,138 s each on 16 vCPUs (Intel Xeon).", "levels of the glass in our DFT code, once with HSE06 and twice with dielectric-dependent PBE0, 6 runs (107 atoms): 349 to 669 s each on 16 vCPUs (AMD EPYC, Intel Xeon).", "melt and quench of the insulator on the channel with PET-MAD, 10 runs (245 atoms): 713 to 1,335 s each on 16 vCPUs (AMD EPYC, Intel Xeon).", "r²SCAN relaxation of the stack in our DFT code, 10 runs (245 atoms): 206 to 483 s each on 16 vCPUs (AMD EPYC, Intel Xeon)."]}